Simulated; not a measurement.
{"material": "TiSb₂ on SiGe(001)", "family": "metallic compounds on silicon and germanium", "design": {"semiconductor": "SiGe", "face": "(001)", "contact": "TiSb2"}, "name": "TiSb₂ on SiGe(001)", "semiconductor": "SiGe", "semiconductor_face": "(001)", "contact": "TiSb2", "contact_structure": "relaxed from COD 8100156", "contact_space_group": "I4/mcm", "spin": "none, so any magnetic order is left out", "terminating_element": null, "segregated_element": null, "method": "Periodic cells of alternating semiconductor and contact, each with two interfaces and its own orientation of the contact, which takes the strain. The learned potential PET-MAD chose each cell's endings and arrangement. Our DFT code then relaxed all but the semiconductor's middle in r²SCAN (PAW, 480 eV). A barrier joins r²SCAN's Fermi level to the bulk's HSE06 band edges through the electrostatic potential in that middle, with spin–orbit coupling in the valence edge. It and the interface energy are means of the cell's two interfaces. The interface energy is against the bulk semiconductor and the strained contact, whose strain energy is the learned potential's, at the chemical potentials given, which are in the middle of any range that is left free, and against the pure element for any added atoms. That with no reservoir has each cell at the potentials that favour it least, of those that the two crystals allow. A relaxation has settled once its forces are under 0.12 eV/Å and the next step promises under 0.03 eV, or once they are under 0.35 eV/Å and two steps have gained under 0.03 eV.", "check_against_measurements": {"summary": "This method failed its comparison with measurements on such contacts. Against published barriers of 12 compound contacts on Si and Ge, half of them sputtered nitrides and most with one reading, it was 0.30 eV off (root mean square). The difference between two contacts was 0.36 eV off, which is worse than the 0.26 eV of predicting none, and had the right sign in only 7 of 18 pairs that differ by 0.2 eV or more. Three of the nitrides, including the worst miss, had an amorphous layer at the interface, which the calculation lacks, but it fails without them too. SiGe and interface energies are unchecked. So these values are this method's, and aren't known to be a real contact's.", "properties": {}}, "notes": ["every interface is clean and at 0 K; the search lets the outer 3 to 4 Å of each crystal mix, which for a reactive metal can take up most or all of the contact, as that may be only 11 Å thick", "the search is short and can miss the lowest arrangement, and the barriers have no image lowering or band bending", "the k-mesh is shifted to leave out the zone's centre, so states at a band's very edge aren't sampled; a negative barrier means that the Fermi level lies in the band, and its size is rough", "VASP supplied the band edges' small steps from the k-mesh to the true extrema, and the spin–orbit shift", "SiGe is an ordered crystal, which stands for the alloy with equal parts"], "electron_barrier_eV": 0.63, "hole_barrier_eV": 0.41, "hse06_band_gap_eV": 1.03, "interface_energy_J_per_m2": 1.03, "interface_energy_with_no_reservoir_J_per_m2": 1.28, "values_are": "means over the cells", "cells_without_a_result": 0, "barrier_standard_error_eV": 0.1, "barrier_standard_error_is": "from the 0.14 eV by which such a contact's cells usually scatter", "chemical_potentials_against_the_elements_eV": {"Si": 0.01, "Ge": 0.01, "Ti": -0.64, "Sb": -0.31}, "cells": [{"contact_face": "(101)", "contact_strains_percent": [5.6, -1.8], "area_angstrom2": 92.2, "formula": "Ge61Sb36Si54Ti21", "electron_barrier_eV": 0.69, "hole_barrier_eV": 0.35, "interface_energy_J_per_m2": 1.02, "rough_electron_barriers_at_the_semiconductors_upper_and_lower_faces_from_the_field_in_its_middle_eV": [0.74, 0.64], "k_mesh": [6, 2, 1], "largest_force_eV_per_angstrom": 0.09, "relaxation_settled": true, "thickest_mixed_layer_angstrom": 0.7, "contact_atoms": 57, "contact_atoms_over_3.6_angstrom_from_the_semiconductors": 34, "structure_from_the_learned_potential": {"lattice_angstrom": [[3.921, 3.921, 0.0], [-11.762, 11.762, 0.0], [-3.216, 3.992, 40.649]], "species": ["Sb", "Sb", "Sb", "Ti", "Ti", "Ti", "Sb", "Sb", "Sb", "Sb", "Sb", "Sb", "Ti", "Ti", "Ti", "Sb", "Sb", "Sb", "Ge", "Ge", "Ge", "Ti", "Ti", "Ge", "Ge", "Ge", "Si", "Si", "Si", "Si", "Si", "Si", "Ge", "Ge", "Ge", "Ge", "Ge", "Ge", "Si", "Si", "Si", "Si", "Si", "Si", "Ge", "Ge", "Ge", "Ge", "Ge", "Ge", "Si", "Si", "Si", "Si", "Si", "Si", "Ge", "Ge", "Ge", "Ge", "Ge", "Ge", "Si", "Si", "Si", "Si", "Si", "Si", "Ge", "Ge", "Ge", "Ge", "Ge", "Ge", "Si", "Si", "Si", "Si", "Si", "Si", "Ge", "Ge", "Ge", "Ge", "Ge", "Ge", "Si", "Si", "Si", "Si", "Si", "Si", "Ge", "Ge", "Ge", "Ge", "Ge", "Ge", "Si", "Si", "Si", "Si", "Si", "Si", "Ge", "Ge", "Ge", "Ge", "Ge", "Ge", "Si", "Si", "Si", "Si", "Si", "Si", "Ge", "Ge", "Ge", "Ge", "Ge", "Ge", "Si", "Si", "Si", "Si", "Si", "Si", "Ge", "Ge", "Ge", "Ge", "Ge", "Ge", "Ti", "Ge", "Sb", "Ti", "Sb", "Sb", "Ti", "Ti", "Sb", "Sb", "Sb", "Sb", "Sb", "Sb", "Ti", "Ti", "Ti", "Sb", "Sb", "Sb", "Sb", "Sb", "Sb", "Ti", "Ti", "Ti", "Sb", "Sb", "Sb", "Sb", "Sb", "Sb", "Ti", "Ti", "Ti", "Sb", "Sb", "Sb"], "cartesian_positions_angstrom": [[0.655, 4.755, -18.01], [-8.46, 11.336, -18.065], [-5.846, 6.101, -18.055], [-5.878, 12.645, -17.777], [-3.309, 7.44, -17.741], [-0.709, 2.162, -17.53], [-5.327, 9.619, -17.276], [-2.81, 4.404, -17.097], [-7.962, 14.928, -17.076], [-7.617, 8.539, -15.899], [-1.185, 7.016, -15.847], [1.616, 1.924, -15.68], [-9.575, 10.703, -15.501], [-0.475, 4.207, -15.448], [-3.145, 9.392, -15.45], [-6.91, 11.959, -15.236], [-4.484, 6.682, -15.192], [1.934, 5.675, -14.853], [-4.864, 10.692, -13.861], [-1.982, 4.132, -13.361], [-1.998, 8.236, -13.328], [-8.182, 13.416, -13.33], [-7.644, 9.905, -13.31], [-5.575, 8.308, -13.317], [1.943, 3.633, -13.135], [-9.935, 11.297, -13.083], [-3.938, 4.029, -11.985], [-0.074, 3.908, -11.875], [-3.806, 7.878, -11.775], [-7.842, 15.652, -11.678], [-4.616, 11.789, -11.658], [-6.988, 11.807, -11.663], [-0.017, 5.943, -10.554], [-3.92, 5.895, -10.444], [-0.032, 1.996, -10.395], [-7.787, 9.869, -10.4], [-3.913, 9.83, -10.381], [-7.866, 13.671, -10.344], [-1.944, 5.892, -9.082], [1.898, 5.896, -9.067], [-5.866, 5.917, -9.027], [-9.775, 9.849, -9.03], [1.927, 1.927, -8.997], [-5.855, 9.742, -8.985], [-1.962, 3.935, -7.664], [-1.953, 7.845, -7.665], [1.937, 3.93, -7.655], [-5.863, 11.765, -7.657], [-9.817, 11.76, -7.586], [-5.863, 7.823, -7.579], [-7.846, 7.838, -6.234], [-7.824, 11.769, -6.246], [0.0, 7.846, -6.259], [-3.892, 7.839, -6.234], [-0.029, 0.002, -6.236], [-0.014, 3.919, -6.251], [-7.841, 9.802, -4.852], [-7.841, 13.722, -4.852], [-3.921, 5.881, -4.852], [-3.921, 9.802, -4.852], [0.0, 1.96, -4.852], [0.0, 5.881, -4.852], [-5.881, 5.881, -3.465], [-5.881, 9.802, -3.465], [1.96, 5.881, -3.465], [-1.96, 5.881, -3.465], [-9.802, 9.802, -3.465], [1.96, 1.96, -3.465], [-5.881, 7.841, -2.079], [-5.881, 11.762, -2.079], [-1.96, 3.921, -2.079], [-1.96, 7.841, -2.079], [-9.802, 11.762, -2.079], [1.96, 3.921, -2.079], [0.0, 7.841, -0.693], [-3.921, 7.841, -0.693], [0.0, 0.0, -0.693], [0.0, 3.921, -0.693], [-3.921, 11.762, -0.693], [-7.841, 11.762, -0.693], [-3.921, 5.881, 0.693], [-3.921, 9.802, 0.693], [0.0, 1.96, 0.693], [0.0, 5.881, 0.693], [-7.841, 9.802, 0.693], [-7.841, 13.722, 0.693], [1.96, 5.881, 2.079], [-1.96, 5.881, 2.079], [-9.802, 9.802, 2.079], [1.96, 1.96, 2.079], [-5.881, 5.881, 2.079], [-5.881, 9.802, 2.079], [-1.96, 3.921, 3.465], [-1.96, 7.841, 3.465], [-9.802, 11.762, 3.465], [1.96, 3.921, 3.465], [-5.881, 7.841, 3.465], [-5.881, 11.762, 3.465], [0.0, 0.0, 4.852], [0.0, 3.921, 4.852], [-3.921, 11.762, 4.852], [-7.841, 11.762, 4.852], [0.0, 7.841, 4.852], [-3.921, 7.841, 4.852], [-0.009, 1.962, 6.244], [-0.016, 5.87, 6.254], [-7.848, 9.792, 6.247], [-7.856, 13.721, 6.241], [-3.89, 5.887, 6.247], [-3.911, 9.807, 6.231], [-5.858, 5.897, 7.605], [-5.87, 9.81, 7.62], [1.947, 5.858, 7.633], [1.943, 1.976, 7.642], [-5.904, 13.667, 7.636], [-1.952, 5.889, 7.698], [-9.776, 11.744, 8.955], [-5.824, 7.85, 8.992], [-2.023, 3.851, 9.039], [-1.907, 7.915, 9.048], [1.946, 3.926, 9.07], [-5.911, 11.721, 9.07], [-7.786, 7.887, 10.354], [-11.665, 11.76, 10.402], [-3.874, 7.855, 10.412], [-0.079, 3.894, 10.453], [-7.927, 11.699, 10.452], [-3.92, 3.955, 10.557], [-3.928, 9.87, 11.705], [-0.785, 5.875, 11.72], [-8.149, 9.72, 11.853], [-3.392, 5.948, 11.849], [-7.821, 13.63, 11.919], [0.122, 1.935, 11.931], [2.161, 3.786, 12.148], [-6.004, 10.594, 12.835], [-2.276, 9.31, 13.723], [-6.156, 13.02, 13.948], [0.318, 4.847, 13.954], [-8.623, 11.524, 14.208], [-1.02, 2.153, 14.32], [-3.691, 6.822, 14.321], [-8.247, 14.994, 14.679], [-5.56, 8.81, 14.669], [-3.009, 4.137, 14.764], [-8.02, 7.986, 15.714], [1.31, 1.812, 15.95], [-1.397, 6.906, 16.068], [-3.446, 9.082, 16.493], [-9.945, 10.61, 16.518], [-0.8, 4.023, 16.555], [-7.343, 11.908, 16.858], [1.768, 5.356, 16.909], [-4.821, 6.5, 16.933], [-3.056, 4.71, 18.335], [-8.26, 15.249, 18.263], [-5.664, 9.919, 18.192], [-7.056, 7.325, 18.587], [-0.514, 6.055, 18.685], [-9.625, 12.635, 18.597], [-2.565, 8.245, 19.116], [0.078, 3.076, 19.082], [-9.041, 9.58, 19.024], [-4.81, 7.099, 20.476], [1.741, 5.832, 20.405], [-7.381, 12.328, 20.33], [-6.84, 9.297, 20.847], [-0.316, 8.05, 20.934], [2.32, 2.804, 20.823], [-4.293, 10.603, 21.217], [-1.683, 5.457, 21.309], [-10.796, 11.95, 21.168]]}, "structure_relaxed_in_r2scan": {"lattice_angstrom": [[3.921, 3.921, 0.0], [-11.762, 11.762, 0.0], [-3.29, 3.752, 40.439]], "species": ["Sb", "Sb", "Sb", "Ti", "Ti", "Ti", "Sb", "Sb", "Sb", "Sb", "Sb", "Sb", "Ti", "Ti", "Ti", "Sb", "Sb", "Sb", "Ge", "Ge", "Ge", "Ti", "Ti", "Ge", "Ge", "Ge", "Si", "Si", "Si", "Si", "Si", "Si", "Ge", "Ge", "Ge", "Ge", "Ge", "Ge", "Si", "Si", "Si", "Si", "Si", "Si", "Ge", "Ge", "Ge", "Ge", "Ge", "Ge", "Si", "Si", "Si", "Si", "Si", "Si", "Ge", "Ge", "Ge", "Ge", "Ge", "Ge", "Si", "Si", "Si", "Si", "Si", "Si", "Ge", "Ge", "Ge", "Ge", "Ge", "Ge", "Si", "Si", "Si", "Si", "Si", "Si", "Ge", "Ge", "Ge", "Ge", "Ge", "Ge", "Si", "Si", "Si", "Si", "Si", "Si", "Ge", "Ge", "Ge", "Ge", "Ge", "Ge", "Si", "Si", "Si", "Si", "Si", "Si", "Ge", "Ge", "Ge", "Ge", "Ge", "Ge", "Si", "Si", "Si", "Si", "Si", "Si", "Ge", "Ge", "Ge", "Ge", "Ge", "Ge", "Si", "Si", "Si", "Si", "Si", "Si", "Ge", "Ge", "Ge", "Ge", "Ge", "Ge", "Ti", "Ge", "Sb", "Ti", "Sb", "Sb", "Ti", "Ti", "Sb", "Sb", "Sb", "Sb", "Sb", "Sb", "Ti", "Ti", "Ti", "Sb", "Sb", "Sb", "Sb", "Sb", "Sb", "Ti", "Ti", "Ti", "Sb", "Sb", "Sb", "Sb", "Sb", "Sb", "Ti", "Ti", "Ti", "Sb", "Sb", "Sb"], "cartesian_positions_angstrom": [[0.737, 4.876, -17.915], [-8.373, 11.427, -17.93], [-5.712, 6.254, -17.935], [-5.805, 12.73, -17.637], [-3.162, 7.591, -17.687], [-0.604, 2.237, -17.42], [-5.211, 9.773, -17.092], [-2.678, 4.546, -17.066], [-7.888, 15.028, -16.961], [-7.546, 8.576, -15.818], [-1.065, 7.151, -15.852], [1.724, 1.934, -15.575], [-9.493, 10.722, -15.4], [-0.383, 4.33, -15.365], [-2.931, 9.625, -15.294], [-6.808, 11.964, -15.109], [-4.154, 6.791, -15.166], [2.042, 5.73, -14.805], [-5.045, 10.156, -13.802], [-2.026, 4.176, -13.368], [-2.125, 8.247, -13.215], [-8.065, 13.417, -13.221], [-7.677, 9.977, -13.201], [-6.072, 7.711, -13.265], [1.948, 3.653, -13.177], [-9.926, 11.377, -13.03], [-3.984, 3.974, -11.955], [-0.089, 3.901, -11.899], [-4.009, 7.782, -11.809], [-7.863, 15.624, -11.662], [-4.556, 11.729, -11.773], [-6.915, 11.813, -11.55], [-0.027, 5.906, -10.534], [-3.942, 5.845, -10.42], [-0.061, 1.992, -10.415], [-7.823, 9.834, -10.411], [-3.966, 9.779, -10.422], [-7.873, 13.67, -10.298], [-1.963, 5.876, -9.072], [1.89, 5.888, -9.058], [-5.909, 5.87, -9.046], [-9.776, 9.844, -8.994], [1.895, 1.916, -8.994], [-5.885, 9.757, -8.989], [-1.972, 3.926, -7.656], [-1.978, 7.828, -7.658], [1.928, 3.923, -7.656], [-5.868, 11.757, -7.644], [-9.827, 11.76, -7.574], [-5.884, 7.806, -7.614], [-7.844, 7.836, -6.235], [-7.83, 11.768, -6.24], [-0.014, 7.844, -6.258], [-3.92, 7.832, -6.24], [-0.037, -0.002, -6.235], [-0.02, 3.918, -6.249], [-7.841, 9.802, -4.852], [-7.841, 13.722, -4.852], [-3.921, 5.881, -4.852], [-3.921, 9.802, -4.852], [0.0, 1.96, -4.852], [0.0, 5.881, -4.852], [-5.881, 5.881, -3.465], [-5.881, 9.802, -3.465], [1.96, 5.881, -3.465], [-1.96, 5.881, -3.465], [-9.802, 9.802, -3.465], [1.96, 1.96, -3.465], [-5.881, 7.841, -2.079], [-5.881, 11.762, -2.079], [-1.96, 3.921, -2.079], [-1.96, 7.841, -2.079], [-9.802, 11.762, -2.079], [1.96, 3.921, -2.079], [0.0, 7.841, -0.693], [-3.921, 7.841, -0.693], [0.0, 0.0, -0.693], [0.0, 3.921, -0.693], [-3.921, 11.762, -0.693], [-7.841, 11.762, -0.693], [-3.921, 5.881, 0.693], [-3.921, 9.802, 0.693], [0.0, 1.96, 0.693], [0.0, 5.881, 0.693], [-7.841, 9.802, 0.693], [-7.841, 13.722, 0.693], [1.96, 5.881, 2.079], [-1.96, 5.881, 2.079], [-9.802, 9.802, 2.079], [1.96, 1.96, 2.079], [-5.881, 5.881, 2.079], [-5.881, 9.802, 2.079], [-1.96, 3.921, 3.465], [-1.96, 7.841, 3.465], [-9.802, 11.762, 3.465], [1.96, 3.921, 3.465], [-5.881, 7.841, 3.465], [-5.881, 11.762, 3.465], [0.0, 0.0, 4.852], [0.0, 3.921, 4.852], [-3.921, 11.762, 4.852], [-7.841, 11.762, 4.852], [0.0, 7.841, 4.852], [-3.921, 7.841, 4.852], [-0.007, 1.964, 6.243], [-0.018, 5.87, 6.251], [-7.849, 9.796, 6.245], [-7.856, 13.724, 6.234], [-3.889, 5.89, 6.245], [-3.91, 9.812, 6.229], [-5.857, 5.922, 7.598], [-5.868, 9.828, 7.608], [1.947, 5.861, 7.628], [1.949, 1.978, 7.634], [-5.909, 13.675, 7.626], [-1.948, 5.906, 7.692], [-9.772, 11.748, 8.937], [-5.826, 7.884, 8.976], [-2.026, 3.867, 9.02], [-1.902, 7.94, 9.034], [1.949, 3.928, 9.072], [-5.92, 11.734, 9.064], [-7.786, 7.922, 10.334], [-11.648, 11.798, 10.397], [-3.875, 7.868, 10.387], [-0.088, 3.896, 10.433], [-7.944, 11.699, 10.45], [-3.907, 4.001, 10.544], [-3.946, 9.898, 11.669], [-0.769, 5.901, 11.688], [-8.168, 9.718, 11.885], [-3.331, 5.988, 11.822], [-7.783, 13.655, 11.874], [0.117, 1.941, 11.943], [2.135, 3.758, 12.114], [-6.017, 10.595, 12.796], [-2.285, 9.565, 13.787], [-6.206, 13.01, 13.927], [0.274, 4.866, 13.92], [-8.617, 11.497, 14.278], [-1.054, 2.153, 14.291], [-3.669, 6.891, 14.263], [-8.27, 15.03, 14.715], [-5.575, 8.913, 14.766], [-2.992, 4.184, 14.754], [-7.996, 7.729, 15.497], [1.279, 1.829, 15.912], [-1.366, 6.865, 16.01], [-3.465, 9.031, 16.52], [-10.007, 10.737, 16.512], [-0.782, 4.029, 16.56], [-7.332, 11.972, 16.855], [1.768, 5.354, 16.896], [-4.807, 6.417, 16.874], [-3.042, 4.642, 18.276], [-8.263, 15.239, 18.261], [-5.67, 9.905, 18.171], [-7.026, 7.245, 18.503], [-0.503, 5.991, 18.648], [-9.614, 12.591, 18.585], [-2.54, 8.17, 19.077], [0.096, 3.039, 19.065], [-9.006, 9.546, 18.897], [-4.796, 6.978, 20.385], [1.756, 5.729, 20.342], [-7.345, 12.276, 20.255], [-6.827, 9.254, 20.738], [-0.288, 7.959, 20.853], [2.345, 2.756, 20.782], [-4.27, 10.529, 21.093], [-1.66, 5.369, 21.274], [-10.753, 11.894, 21.148]]}}, {"contact_face": "(110)", "contact_strains_percent": [-2.4, -4.4], "area_angstrom2": 76.9, "formula": "Ge48Sb30Si45Ti20", "electron_barrier_eV": 0.56, "hole_barrier_eV": 0.47, "interface_energy_J_per_m2": 1.03, "k_mesh": [6, 2, 1], "largest_force_eV_per_angstrom": 0.077, "relaxation_settled": true, "thickest_mixed_layer_angstrom": 0.0, "contact_atoms": 50, "contact_atoms_over_3.6_angstrom_from_the_semiconductors": 26, "structure_from_the_learned_potential": {"lattice_angstrom": [[3.921, 3.921, 0.0], [-11.762, 7.841, 0.0], [-3.898, -0.016, 39.359]], "species": ["Sb", "Sb", "Sb", "Ti", "Ti", "Ti", "Ti", "Ti", "Ti", "Sb", "Sb", "Sb", "Ti", "Ge", "Ge", "Ge", "Ge", "Si", "Si", "Si", "Si", "Si", "Ge", "Ge", "Ge", "Ge", "Ge", "Si", "Si", "Si", "Si", "Si", "Ge", "Ge", "Ge", "Ge", "Ge", "Si", "Si", "Si", "Si", "Si", "Ge", "Ge", "Ge", "Ge", "Ge", "Si", "Si", "Si", "Si", "Si", "Ge", "Ge", "Ge", "Ge", "Ge", "Si", "Si", "Si", "Si", "Si", "Ge", "Ge", "Ge", "Ge", "Ge", "Si", "Si", "Si", "Si", "Si", "Ge", "Ge", "Ge", "Ge", "Ge", "Si", "Si", "Si", "Si", "Si", "Ge", "Ge", "Ge", "Ge", "Ge", "Si", "Si", "Si", "Si", "Si", "Ge", "Ge", "Ge", "Ge", "Ge", "Si", "Si", "Si", "Si", "Si", "Ge", "Ge", "Ge", "Ge", "Ti", "Sb", "Sb", "Sb", "Ti", "Ti", "Ti", "Ti", "Ti", "Ti", "Sb", "Sb", "Sb", "Sb", "Sb", "Sb", "Sb", "Sb", "Sb", "Sb", "Sb", "Sb", "Ti", "Ti", "Ti", "Ti", "Ti", "Ti", "Sb", "Sb", "Sb", "Sb", "Sb", "Sb", "Sb", "Sb", "Sb"], "cartesian_positions_angstrom": [[-3.952, 5.886, -16.476], [-9.113, 7.195, -16.359], [1.217, 4.586, -16.348], [-4.545, 8.462, -15.612], [-3.344, 3.319, -15.59], [-1.415, 5.25, -15.563], [-6.483, 6.538, -15.566], [1.936, 1.968, -15.453], [3.894, 3.929, -15.44], [-6.992, 9.272, -14.644], [-0.891, 2.509, -14.633], [-1.996, 7.861, -14.412], [-3.938, 5.872, -13.504], [2.06, 3.352, -13.168], [-9.917, 8.43, -13.168], [-6.022, 7.357, -13.029], [-1.812, 4.45, -13.02], [-3.914, 7.821, -11.897], [-3.911, 3.948, -11.882], [-7.991, 7.856, -11.81], [0.146, 3.923, -11.797], [3.915, 3.925, -11.758], [-7.902, 5.855, -10.46], [0.067, 5.919, -10.446], [-3.92, 5.887, -10.416], [-7.797, 9.792, -10.382], [-0.049, 1.978, -10.381], [-5.916, 5.87, -9.072], [-1.926, 5.905, -9.069], [-9.803, 9.804, -9.042], [-5.875, 9.753, -8.984], [-1.963, 2.015, -8.973], [-1.961, 7.847, -7.657], [-9.793, 7.837, -7.64], [1.953, 3.927, -7.636], [-5.889, 7.796, -7.621], [-1.953, 3.975, -7.619], [0.001, 0.0, -6.25], [-3.916, 7.831, -6.248], [-7.846, 7.838, -6.235], [0.004, 3.926, -6.234], [-3.927, 3.934, -6.247], [0.0, 1.96, -4.852], [-7.841, 5.881, -4.852], [-7.841, 9.802, -4.852], [0.0, 5.881, -4.852], [-3.921, 5.881, -4.852], [-5.881, 9.802, -3.465], [-1.96, 5.881, -3.465], [-5.881, 5.881, -3.465], [1.96, 1.96, -3.465], [-1.96, 1.96, -3.465], [-9.802, 7.841, -2.079], [-5.881, 3.921, -2.079], [-5.881, 7.841, -2.079], [1.96, 3.921, -2.079], [-1.96, 3.921, -2.079], [-3.921, 7.841, -0.693], [0.0, 3.921, -0.693], [-3.921, 3.921, -0.693], [-7.841, 7.841, -0.693], [0.0, 0.0, -0.693], [-7.841, 5.881, 0.693], [0.0, 5.881, 0.693], [-3.921, 5.881, 0.693], [-7.841, 9.802, 0.693], [0.0, 1.96, 0.693], [-1.96, 5.881, 2.079], [1.96, 1.96, 2.079], [-1.96, 1.96, 2.079], [-5.881, 5.881, 2.079], [-5.881, 9.802, 2.079], [-5.881, 3.921, 3.465], [1.96, 3.921, 3.465], [-1.96, 3.921, 3.465], [-5.881, 7.841, 3.465], [-9.802, 7.841, 3.465], [0.0, 3.921, 4.852], [-7.841, 7.841, 4.852], [0.0, 0.0, 4.852], [-3.921, 3.921, 4.852], [-3.921, 7.841, 4.852], [-0.001, 5.886, 6.247], [-7.795, 9.806, 6.234], [0.004, 1.952, 6.249], [-3.966, 5.874, 6.232], [-7.842, 5.88, 6.258], [-2.006, 5.884, 7.587], [-9.754, 9.791, 7.592], [-1.96, 1.956, 7.655], [-5.902, 5.846, 7.672], [-5.863, 9.829, 7.677], [-1.971, 3.966, 8.992], [1.973, 3.866, 8.996], [-5.883, 7.834, 9.024], [-1.99, 7.778, 9.057], [-9.772, 7.895, 9.066], [-0.001, 3.914, 10.372], [-3.913, 3.774, 10.408], [-0.008, 0.136, 10.417], [-3.944, 7.846, 10.491], [-7.819, 7.817, 10.502], [-4.422, 5.74, 11.626], [-7.349, 9.925, 11.629], [0.579, 5.775, 11.772], [-0.594, 2.058, 11.774], [-5.876, 7.838, 12.112], [-7.846, 5.888, 13.031], [2.492, 3.046, 13.242], [-2.506, 4.785, 13.247], [-0.008, 3.916, 14.037], [-1.967, 1.955, 14.062], [-5.243, 5.307, 14.169], [-6.53, 10.373, 14.168], [-3.314, 7.24, 14.206], [-8.46, 8.442, 14.213], [0.65, 1.242, 14.963], [-0.661, 6.596, 14.964], [-5.887, 7.839, 15.088], [-8.86, 6.874, 16.566], [-3.624, 5.588, 16.566], [1.592, 4.27, 16.518], [-8.148, 10.09, 16.567], [-6.832, 4.88, 16.567], [-1.604, 3.564, 16.52], [-5.886, 7.838, 18.095], [-0.653, 6.528, 18.012], [0.641, 1.308, 18.01], [-6.546, 10.455, 18.981], [-5.228, 5.217, 18.983], [-0.007, 3.916, 18.981], [-8.509, 8.496, 18.98], [-3.267, 7.176, 18.983], [-1.967, 1.956, 18.981], [2.606, 3.27, 19.958], [-7.844, 5.878, 19.878], [-2.614, 4.565, 19.962], [-6.881, 8.85, 21.394], [-1.674, 7.533, 21.399], [-0.358, 2.317, 21.442], [-10.096, 8.138, 21.393], [-4.886, 6.823, 21.403], [0.35, 5.514, 21.446]]}, "structure_relaxed_in_r2scan": {"lattice_angstrom": [[3.921, 3.921, 0.0], [-11.762, 7.841, 0.0], [-3.891, -0.008, 39.379]], "species": ["Sb", "Sb", "Sb", "Ti", "Ti", "Ti", "Ti", "Ti", "Ti", "Sb", "Sb", "Sb", "Ti", "Ge", "Ge", "Ge", "Ge", "Si", "Si", "Si", "Si", "Si", "Ge", "Ge", "Ge", "Ge", "Ge", "Si", "Si", "Si", "Si", "Si", "Ge", "Ge", "Ge", "Ge", "Ge", "Si", "Si", "Si", "Si", "Si", "Ge", "Ge", "Ge", "Ge", "Ge", "Si", "Si", "Si", "Si", "Si", "Ge", "Ge", "Ge", "Ge", "Ge", "Si", "Si", "Si", "Si", "Si", "Ge", "Ge", "Ge", "Ge", "Ge", "Si", "Si", "Si", "Si", "Si", "Ge", "Ge", "Ge", "Ge", "Ge", "Si", "Si", "Si", "Si", "Si", "Ge", "Ge", "Ge", "Ge", "Ge", "Si", "Si", "Si", "Si", "Si", "Ge", "Ge", "Ge", "Ge", "Ge", "Si", "Si", "Si", "Si", "Si", "Ge", "Ge", "Ge", "Ge", "Ti", "Sb", "Sb", "Sb", "Ti", "Ti", "Ti", "Ti", "Ti", "Ti", "Sb", "Sb", "Sb", "Sb", "Sb", "Sb", "Sb", "Sb", "Sb", "Sb", "Sb", "Sb", "Ti", "Ti", "Ti", "Ti", "Ti", "Ti", "Sb", "Sb", "Sb", "Sb", "Sb", "Sb", "Sb", "Sb", "Sb"], "cartesian_positions_angstrom": [[-3.959, 5.884, -16.479], [-9.091, 7.214, -16.355], [1.179, 4.561, -16.338], [-4.558, 8.439, -15.638], [-3.349, 3.338, -15.615], [-1.455, 5.273, -15.534], [-6.461, 6.51, -15.544], [1.932, 1.967, -15.435], [3.89, 3.928, -15.482], [-6.984, 9.294, -14.675], [-0.913, 2.479, -14.66], [-2.014, 7.859, -14.253], [-3.944, 5.854, -13.546], [2.069, 3.362, -13.159], [-9.926, 8.416, -13.16], [-6.075, 7.386, -13.052], [-1.756, 4.412, -13.04], [-3.961, 7.82, -11.883], [-3.859, 3.946, -11.858], [-8.013, 7.839, -11.771], [0.172, 3.933, -11.758], [3.916, 3.923, -11.737], [-7.907, 5.85, -10.437], [0.077, 5.918, -10.419], [-3.912, 5.888, -10.418], [-7.799, 9.788, -10.371], [-0.041, 1.978, -10.368], [-5.908, 5.868, -9.067], [-1.925, 5.905, -9.059], [-9.8, 9.803, -9.03], [-5.882, 9.738, -8.964], [-1.95, 2.025, -8.951], [-1.958, 7.847, -7.649], [-9.79, 7.835, -7.638], [1.953, 3.926, -7.633], [-5.886, 7.789, -7.609], [-1.952, 3.979, -7.605], [0.003, -0.001, -6.25], [-3.913, 7.83, -6.243], [-7.847, 7.834, -6.232], [0.009, 3.929, -6.23], [-3.926, 3.934, -6.241], [0.0, 1.96, -4.852], [-7.841, 5.881, -4.852], [-7.841, 9.802, -4.852], [0.0, 5.881, -4.852], [-3.921, 5.881, -4.852], [-5.881, 9.802, -3.465], [-1.96, 5.881, -3.465], [-5.881, 5.881, -3.465], [1.96, 1.96, -3.465], [-1.96, 1.96, -3.465], [-9.802, 7.841, -2.079], [-5.881, 3.921, -2.079], [-5.881, 7.841, -2.079], [1.96, 3.921, -2.079], [-1.96, 3.921, -2.079], [-3.921, 7.841, -0.693], [0.0, 3.921, -0.693], [-3.921, 3.921, -0.693], [-7.841, 7.841, -0.693], [0.0, 0.0, -0.693], [-7.841, 5.881, 0.693], [0.0, 5.881, 0.693], [-3.921, 5.881, 0.693], [-7.841, 9.802, 0.693], [0.0, 1.96, 0.693], [-1.96, 5.881, 2.079], [1.96, 1.96, 2.079], [-1.96, 1.96, 2.079], [-5.881, 5.881, 2.079], [-5.881, 9.802, 2.079], [-5.881, 3.921, 3.465], [1.96, 3.921, 3.465], [-1.96, 3.921, 3.465], [-5.881, 7.841, 3.465], [-9.802, 7.841, 3.465], [0.0, 3.921, 4.852], [-7.841, 7.841, 4.852], [0.0, 0.0, 4.852], [-3.921, 3.921, 4.852], [-3.921, 7.841, 4.852], [-0.004, 5.889, 6.245], [-7.79, 9.805, 6.227], [0.003, 1.951, 6.246], [-3.974, 5.876, 6.227], [-7.843, 5.88, 6.254], [-2.021, 5.874, 7.572], [-9.743, 9.804, 7.573], [-1.961, 1.958, 7.643], [-5.904, 5.851, 7.674], [-5.86, 9.826, 7.674], [-1.976, 3.96, 8.98], [1.975, 3.876, 8.982], [-5.882, 7.837, 9.032], [-1.996, 7.77, 9.038], [-9.769, 7.907, 9.04], [-0.002, 3.918, 10.347], [-3.929, 3.748, 10.373], [0.006, 0.169, 10.376], [-3.946, 7.784, 10.482], [-7.819, 7.891, 10.482], [-4.403, 5.676, 11.656], [-7.371, 9.998, 11.658], [0.564, 5.764, 11.767], [-0.571, 2.074, 11.768], [-5.88, 7.84, 12.156], [-7.847, 5.884, 12.861], [2.466, 3.029, 13.276], [-2.476, 4.806, 13.276], [-0.006, 3.918, 14.091], [-1.965, 1.959, 14.042], [-5.268, 5.338, 14.147], [-6.504, 10.344, 14.148], [-3.336, 7.235, 14.229], [-8.436, 8.445, 14.234], [0.626, 1.211, 14.954], [-0.637, 6.628, 14.95], [-5.885, 7.841, 15.083], [-8.868, 6.854, 16.567], [-3.614, 5.599, 16.586], [1.584, 4.268, 16.544], [-8.159, 10.082, 16.586], [-6.824, 4.902, 16.567], [-1.597, 3.57, 16.544], [-5.886, 7.838, 18.097], [-0.658, 6.537, 17.999], [0.644, 1.3, 17.998], [-6.549, 10.462, 18.989], [-5.222, 5.215, 18.992], [-0.007, 3.92, 18.99], [-8.509, 8.502, 18.992], [-3.264, 7.176, 18.995], [-1.967, 1.959, 18.994], [2.612, 3.268, 19.982], [-7.845, 5.88, 19.889], [-2.624, 4.572, 19.988], [-6.858, 8.863, 21.414], [-1.686, 7.525, 21.402], [-0.356, 2.329, 21.44], [-10.089, 8.152, 21.394], [-4.909, 6.817, 21.421], [0.345, 5.51, 21.443]]}}], "notes_on_the_results": {"notes": ["the search could add or remove atoms at the chemical potentials given, as if from a reservoir, and the interface energy includes what that gained; had the two crystals been their only source, with pure elements left over, the same cells would give 1.28 J/m², or less if those elements reacted in turn"]}, "run_times": ["structure search with the learned potential PET-MAD, 2 runs (143 to 172 atoms): 586 to 799 s each on 16 vCPUs (AMD EPYC).", "r²SCAN relaxation in our DFT code, 2 runs (143 to 172 atoms): 274 to 485 s each on 16 vCPUs (AMD EPYC).", "r²SCAN single point in our DFT code (172 atoms): 252 s on 60 vCPUs (AMD EPYC).", "r²SCAN single point in our DFT code (143 atoms): 180 s on 16 vCPUs (Intel Xeon)."]}